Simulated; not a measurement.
{"formula": "BiAsS3", "space_group": "Pnma", "property": "effective masses", "method": {"name": "r²SCAN+rVV10 without spin–orbit coupling or phonons, as the bare bands' conductivity masses, averaged over each edge's carriers at 300 K", "program": "The DFT code and BoltzTraP2 26.3.1", "known_error": "In our tests against HSE06 with spin–orbit coupling, r²SCAN's mean masses were 8% off for the electrons of 12 semiconductors and 13% off for the holes of nine, which were mostly too light."}, "notes": ["A carrier's mass is the harmonic mean over directions.", "The distance to the next band is the least at one k-point, among the states within 0.1 eV of the edge.", "Spin–orbit coupling on its heavy atoms can change the masses markedly.", "Coordinates of k are in the reciprocal axes of the conventional cell.", "The remaining notes are on the crystal's structure and ground state.", "With spin–orbit coupling a gap in r²SCAN+rVV10 is usually too narrow, so it needn't be nearer the real one than the gap without."], "caution": "The crystal's structure or ground state is in some doubt; see the notes after the results.", "structure": {"cell": {"a": 9.406, "b": 3.783, "c": 13.197}, "sites": [["Bi", "4c", 0.0041, 0.25, 0.1391], ["As", "4c", 0.1549, 0.25, 0.5696], ["S", "4c", 0.1611, 0.25, 0.973], ["S", "4c", 0.3028, 0.25, 0.7099], ["S", "4c", 0.4859, 0.25, 0.1263]], "relaxed_in": "r²SCAN+rVV10", "starting_structure": "a calculated one from the Alexandria database"}, "values": {"electron_mass_mₑ": 0.29, "electron_masses_by_direction_mₑ": {"along b": 0.14, "along a": 0.41, "along c": 2.7}, "electron_density_of_states_mass_mₑ": 0.73, "effective_density_of_conduction_states_at_300_K_per_cm3": 1.6e+19, "conduction_bottom_at": "near k = (0.44, 0, 0)", "distance_to_the_next_conduction_band_eV": 0.0, "hole_mass_mₑ": 1.0, "hole_masses_by_direction_mₑ": {"along c": 0.95, "along b": 1.0, "along a": 1.2}, "hole_density_of_states_mass_mₑ": 2.0, "effective_density_of_valence_states_at_300_K_per_cm3": 7e+19, "valence_top_at": "near k = (0, 0.17, 0)", "distance_to_the_next_valence_band_eV": 0.0}, "ground_state": {"method": "r²SCAN+rVV10", "program": "dft", "energy_above_hull_meV_per_atom": 49, "magnetic_order": "none"}, "notes_on_the_results": {"notes": ["The remaining notes are on the crystal's structure and ground state.", "Spin–orbit coupling narrows the gap in r²SCAN+rVV10 little, if at all. In our tests on such compounds of Pb, Bi or Po, that gap was typically 20 to 30% narrower than HSE06's, which may itself be too wide."]}, "run_times": {"this_property": ["r²SCAN+rVV10 single point with band energies, 6 runs (20 atoms, 20 k-points): from 8 s (bands at 36 k-points) to 59 s (bands at 320 k-points) on 16 vCPUs (AMD EPYC), summing to 2.7 min.", "r²SCAN+rVV10 single point with band energies (20 atoms, 20 k-points, bands at 2 k-points): 9 s on 4 vCPUs (AMD EPYC).", "BoltzTraP2, band interpolation and Boltzmann transport (20 atoms, 6 bands, 695 irreducible k-points): 18 s on 4 vCPUs (AMD EPYC).", "Together these used 46 vCPU-minutes."]}}